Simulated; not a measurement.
{"series": "Adatoms at a B step (with a triangular microfacet) of Re(0001)", "what_changes": "the adatom", "about": "These values are gathered from the members' own records, and the series may have further members that aren't given here. A pair of members is compared in the methods that have both. The methods disagree on it if two put it in opposite orders, each by more than any stated margin, and it's otherwise too close to tell if one is within that margin. Signs are counted likewise. A percentage is null where the mean size is within the margin. Agreement between methods doesn't show that they're right.", "quantities": [{"quantity": "barrier for hopping along the step's foot, in eV", "methods_and_checks": ["Plane-wave PAW in the DFT code. Sites and paths were searched on a learned potential that was corrected to each member's first method, and were converged in every semilocal one, while any hybrid's values are single points. The steps lie only four to six rows apart, and wider terraces weren't tried. That, the slab's thinness and its k-mesh can each move a small value by a large part of itself. A barrier for hopping is the highest saddle on the lowest route that was found from the adatom's lowest site to a copy of it, less that site's energy. Against 5 measured barriers along steps, r²SCAN+rVV10's median error is 35% (0.27 eV), and against 10 measured Ehrlich–Schwoebel barriers it is 0.15 eV (120% of their mean size), with 0.68 eV the worst. PBEsol's are 39% and 136%, and RPBE's 30% and 98%. Always guessing the median measured value would err by 18% and 0.05 eV (44%), so both miss our marks. It was noticed afterwards that one measured descent probably counts from a trap at the step's brink. Counted so, r²SCAN+rVV10's median error falls to 0.10 eV (85%), which still misses. Real steps have kinks, at which descent can be easier."], "members": [{"member": "Mg", "r²SCAN+rVV10": 0.267, "PBEsol": 0.277, "RPBE": 0.263}, {"member": "Al", "r²SCAN+rVV10": 0.371, "RPBE": 0.321}, {"member": "Ti", "r²SCAN+rVV10": 0.005, "PBEsol": 0.039, "RPBE": 0.0}, {"member": "Cr", "note": "Its own record lists a doubt.", "r²SCAN+rVV10": 0.191, "PBEsol": 0.117, "RPBE": 0.148}, {"member": "Mn", "r²SCAN+rVV10": 0.215, "PBEsol": 0.18, "RPBE": 0.187}, {"member": "Fe", "note": "Its own record lists a doubt.", "r²SCAN+rVV10": 0.436, "PBEsol": 0.33, "RPBE": 0.343}, {"member": "Co", "note": "Its own record lists a doubt.", "r²SCAN+rVV10": 0.361, "PBEsol": 0.405, "RPBE": 0.332}, {"member": "Ni", "r²SCAN+rVV10": 0.408, "PBEsol": 0.446, "RPBE": 0.376}, {"member": "Cu", "r²SCAN+rVV10": 0.439, "PBEsol": 0.448, "RPBE": 0.389}, {"member": "Zn", "note": "Its own record lists a doubt.", "PBEsol": 0.389, "RPBE": 0.315}, {"member": "Zr", "r²SCAN+rVV10": 0.125, "PBEsol": 0.109, "RPBE": 0.129}, {"member": "Nb", "r²SCAN+rVV10": 0.266, "PBEsol": 0.232, "RPBE": 0.233}, {"member": "Mo", "r²SCAN+rVV10": 0.302, "PBEsol": 0.299, "RPBE": 0.273}, {"member": "Ru", "r²SCAN+rVV10": 0.471, "PBEsol": 0.585, "RPBE": 0.486}, {"member": "Rh", "r²SCAN+rVV10": 0.492, "PBEsol": 0.539, "RPBE": 0.441}, {"member": "Pd", "r²SCAN+rVV10": 0.428, "PBEsol": 0.473, "RPBE": 0.386}, {"member": "Ag", "r²SCAN+rVV10": 0.38, "PBEsol": 0.409, "RPBE": 0.327}, {"member": "In", "r²SCAN+rVV10": 0.227, "RPBE": 0.134}, {"member": "Sn", "r²SCAN+rVV10": 0.313, "PBEsol": 0.305, "RPBE": 0.247}, {"member": "Sb", "r²SCAN+rVV10": 0.51, "PBEsol": 0.491, "RPBE": 0.441}, {"member": "Hf", "r²SCAN+rVV10": 0.195, "PBEsol": 0.184, "RPBE": 0.198}, {"member": "Ta", "r²SCAN+rVV10": 0.372, "PBEsol": 0.338, "RPBE": 0.338}, {"member": "W", "PBEsol": 0.454, "RPBE": 0.426}, {"member": "Re", "r²SCAN+rVV10": 0.56, "PBEsol": 0.597, "RPBE": 0.536}, {"member": "Ir", "r²SCAN+rVV10": 0.798, "PBEsol": 0.83, "RPBE": 0.713}, {"member": "Au", "r²SCAN+rVV10": 0.52, "PBEsol": 0.541, "RPBE": 0.426}, {"member": "Bi", "r²SCAN+rVV10": 0.463, "PBEsol": 0.453, "RPBE": 0.406}]}, {"quantity": "Ehrlich–Schwoebel barrier, by a hop, in eV", "methods_and_checks": ["Plane-wave PAW in the DFT code. Sites and paths were searched on a learned potential that was corrected to each member's first method, and were converged in every semilocal one, while any hybrid's values are single points. The steps lie only four to six rows apart, and wider terraces weren't tried. That, the slab's thinness and its k-mesh can each move a small value by a large part of itself. An Ehrlich–Schwoebel barrier is the descent's saddle less that of the terrace's hop. Against 5 measured barriers along steps, r²SCAN+rVV10's median error is 35% (0.27 eV), and against 10 measured Ehrlich–Schwoebel barriers it is 0.15 eV (120% of their mean size), with 0.68 eV the worst. PBEsol's are 39% and 136%, and RPBE's 30% and 98%. Always guessing the median measured value would err by 18% and 0.05 eV (44%), so both miss our marks. It was noticed afterwards that one measured descent probably counts from a trap at the step's brink. Counted so, r²SCAN+rVV10's median error falls to 0.10 eV (85%), which still misses. Real steps have kinks, at which descent can be easier."], "members": [{"member": "Mg"}, {"member": "Al", "RPBE": 0.317}, {"member": "Ti", "r²SCAN+rVV10": 1.175, "PBEsol": 1.147, "RPBE": 1.041}, {"member": "Cr", "note": "Its own record lists a doubt.", "r²SCAN+rVV10": 0.444, "PBEsol": 0.505, "RPBE": 0.38}, {"member": "Mn", "r²SCAN+rVV10": 0.55, "PBEsol": 0.556, "RPBE": 0.457}, {"member": "Fe", "note": "Its own record lists a doubt.", "r²SCAN+rVV10": 0.653, "PBEsol": 0.557, "RPBE": 0.476}, {"member": "Co", "note": "Its own record lists a doubt.", "r²SCAN+rVV10": 0.459, "PBEsol": 0.443, "RPBE": 0.323}, {"member": "Ni", "r²SCAN+rVV10": 0.184, "PBEsol": 0.182, "RPBE": 0.083}, {"member": "Cu", "r²SCAN+rVV10": 0.257, "PBEsol": 0.262, "RPBE": 0.171}, {"member": "Zn", "note": "Its own record lists a doubt."}, {"member": "Zr", "RPBE": 1.163}, {"member": "Nb", "r²SCAN+rVV10": 1.273, "PBEsol": 1.257, "RPBE": 1.133}, {"member": "Mo", "r²SCAN+rVV10": 1.139, "PBEsol": 1.116, "RPBE": 1.003}, {"member": "Ru", "r²SCAN+rVV10": 0.32, "PBEsol": 0.439}, {"member": "Rh", "r²SCAN+rVV10": 0.095}, {"member": "Pd", "r²SCAN+rVV10": 0.067, "PBEsol": 0.103, "RPBE": 0.027}, {"member": "Ag", "r²SCAN+rVV10": 0.275, "PBEsol": 0.268, "RPBE": 0.196}, {"member": "In", "RPBE": 0.112}, {"member": "Sn", "r²SCAN+rVV10": 0.318, "PBEsol": 0.368, "RPBE": 0.264}, {"member": "Sb", "r²SCAN+rVV10": 0.323, "RPBE": 0.268}, {"member": "Hf", "PBEsol": 1.299, "RPBE": 1.156}, {"member": "Ta", "r²SCAN+rVV10": 1.416, "PBEsol": 1.395, "RPBE": 1.258}, {"member": "W", "r²SCAN+rVV10": 1.3, "PBEsol": 1.322, "RPBE": 1.152}, {"member": "Re", "r²SCAN+rVV10": 0.843, "PBEsol": 0.992, "RPBE": 0.771}, {"member": "Ir", "r²SCAN+rVV10": -0.027, "PBEsol": -0.006, "RPBE": -0.038}, {"member": "Au", "r²SCAN+rVV10": -0.111, "PBEsol": -0.06, "RPBE": -0.083}, {"member": "Bi", "r²SCAN+rVV10": 0.352, "RPBE": 0.286}]}, {"quantity": "energy at the step's foot, from the terrace, in eV", "methods_and_checks": ["Plane-wave PAW in the DFT code. Sites and paths were searched on a learned potential that was corrected to each member's first method, and were converged in every semilocal one, while any hybrid's values are single points. The steps lie only four to six rows apart, and wider terraces weren't tried. That, the slab's thinness and its k-mesh can each move a small value by a large part of itself. It is negative where the step's foot binds the adatom more strongly than the terrace does. It wasn't checked against measurements."], "members": [{"member": "Mg", "RPBE": -0.3}, {"member": "Al", "RPBE": -0.583}, {"member": "Ti", "RPBE": -0.615}, {"member": "Cr", "note": "Its own record lists a doubt.", "r²SCAN+rVV10": -0.541, "PBEsol": -0.631, "RPBE": -0.48}, {"member": "Mn", "PBEsol": -0.618, "RPBE": -0.4}, {"member": "Fe", "note": "Its own record lists a doubt.", "r²SCAN+rVV10": -0.612, "PBEsol": -0.606, "RPBE": -0.474}, {"member": "Co", "note": "Its own record lists a doubt.", "r²SCAN+rVV10": -0.563, "PBEsol": -0.531, "RPBE": -0.386}, {"member": "Ni", "r²SCAN+rVV10": -0.482, "PBEsol": -0.513, "RPBE": -0.361}, {"member": "Cu", "r²SCAN+rVV10": -0.452, "PBEsol": -0.474, "RPBE": -0.31}, {"member": "Zn", "note": "Its own record lists a doubt.", "PBEsol": -0.416, "RPBE": -0.243}, {"member": "Zr", "RPBE": -0.741}, {"member": "Nb", "r²SCAN+rVV10": -0.956, "PBEsol": -0.967, "RPBE": -0.793}, {"member": "Mo", "r²SCAN+rVV10": -0.815, "PBEsol": -0.851, "RPBE": -0.645}, {"member": "Ru", "r²SCAN+rVV10": -0.73, "PBEsol": -0.769, "RPBE": -0.549}, {"member": "Rh", "r²SCAN+rVV10": -0.745, "PBEsol": -0.768, "RPBE": -0.563}, {"member": "Pd", "r²SCAN+rVV10": -0.658, "PBEsol": -0.68}, {"member": "Ag", "PBEsol": -0.41, "RPBE": -0.208}, {"member": "In", "PBEsol": -0.51, "RPBE": -0.295}, {"member": "Sn", "r²SCAN+rVV10": -0.63, "PBEsol": -0.661, "RPBE": -0.46}, {"member": "Sb"}, {"member": "Hf"}, {"member": "Ta", "r²SCAN+rVV10": -1.085, "PBEsol": -1.059, "RPBE": -0.882}, {"member": "W", "r²SCAN+rVV10": -0.979, "PBEsol": -0.985, "RPBE": -0.77}, {"member": "Re", "r²SCAN+rVV10": -0.834, "PBEsol": -0.873, "RPBE": -0.63}, {"member": "Ir", "r²SCAN+rVV10": -0.792, "PBEsol": -0.826, "RPBE": -0.574}, {"member": "Au", "r²SCAN+rVV10": -0.455, "PBEsol": -0.497, "RPBE": -0.251}, {"member": "Bi", "r²SCAN+rVV10": -0.549}]}, {"quantity": "adsorption energy at the step's foot, in eV", "methods_and_checks": ["Plane-wave PAW in the DFT code. Sites and paths were searched on a learned potential that was corrected to each member's first method, and were converged in every semilocal one, while any hybrid's values are single points. The steps lie only four to six rows apart, and wider terraces weren't tried. That, the slab's thinness and its k-mesh can each move a small value by a large part of itself. An adsorption energy is from the clean slab and the free atom, and is negative where the atom binds. Against 26 measured adsorption energies of metal atoms, nearly all on metals, r²SCAN+rVV10's median error is 26% (0.53 eV; always guessing the measured median gives 15%), and it binds too strongly in 21. That misses our mark of 10%."], "members": [{"member": "Mg", "r²SCAN+rVV10": -2.745, "PBEsol": -2.671, "RPBE": -2.038}, {"member": "Al", "r²SCAN+rVV10": -4.747, "PBEsol": -4.791, "RPBE": -3.967}, {"member": "Ti", "r²SCAN+rVV10": -5.721, "PBEsol": -6.663, "RPBE": -5.465}, {"member": "Cr", "note": "Its own record lists a doubt.", "r²SCAN+rVV10": -3.486, "PBEsol": -4.051, "RPBE": -3.048}, {"member": "Mn", "r²SCAN+rVV10": -3.783, "PBEsol": -4.287, "RPBE": -3.233}, {"member": "Fe", "note": "Its own record lists a doubt.", "r²SCAN+rVV10": -4.84, "PBEsol": -5.412, "RPBE": -4.175}, {"member": "Co", "note": "Its own record lists a doubt.", "r²SCAN+rVV10": -4.684, "PBEsol": -5.504, "RPBE": -4.117}, {"member": "Ni", "r²SCAN+rVV10": -4.772, "PBEsol": -5.526, "RPBE": -4.258}, {"member": "Cu", "r²SCAN+rVV10": -4.146, "PBEsol": -4.147, "RPBE": -3.176}, {"member": "Zn", "note": "Its own record lists a doubt.", "r²SCAN+rVV10": -2.247, "PBEsol": -2.168}, {"member": "Zr", "r²SCAN+rVV10": -7.092, "PBEsol": -7.858, "RPBE": -6.554}, {"member": "Nb", "r²SCAN+rVV10": -7.113, "PBEsol": -7.937, "RPBE": -6.587}, {"member": "Mo", "r²SCAN+rVV10": -5.581, "PBEsol": -6.679, "RPBE": -5.237}, {"member": "Ru", "r²SCAN+rVV10": -6.378, "PBEsol": -7.439, "RPBE": -5.791}, {"member": "Rh", "r²SCAN+rVV10": -6.137, "PBEsol": -7.0, "RPBE": -5.46}, {"member": "Pd", "r²SCAN+rVV10": -5.071, "PBEsol": -5.124, "RPBE": -3.883}, {"member": "Ag", "r²SCAN+rVV10": -3.36, "PBEsol": -3.347, "RPBE": -2.355}, {"member": "In", "r²SCAN+rVV10": -3.705, "PBEsol": -3.73, "RPBE": -2.767}, {"member": "Sn", "r²SCAN+rVV10": -5.009, "PBEsol": -5.123, "RPBE": -4.076}, {"member": "Sb", "r²SCAN+rVV10": -5.052, "PBEsol": -5.28, "RPBE": -4.178}, {"member": "Hf", "r²SCAN+rVV10": -7.487, "PBEsol": -7.867, "RPBE": -6.518}, {"member": "Ta", "r²SCAN+rVV10": -8.326, "PBEsol": -8.918, "RPBE": -7.407}, {"member": "W", "r²SCAN+rVV10": -7.439, "PBEsol": -8.282, "RPBE": -6.798}, {"member": "Re", "r²SCAN+rVV10": -7.068, "PBEsol": -7.897, "RPBE": -6.227}, {"member": "Ir", "r²SCAN+rVV10": -7.576, "PBEsol": -8.366, "RPBE": -6.681}, {"member": "Au", "r²SCAN+rVV10": -4.296, "PBEsol": -4.284, "RPBE": -3.111}, {"member": "Bi", "r²SCAN+rVV10": -4.534, "PBEsol": -4.844, "RPBE": -3.762}]}, {"quantity": "Ehrlich–Schwoebel barrier, by exchange, in eV", "methods_and_checks": ["Plane-wave PAW in the DFT code. Sites and paths were searched on a learned potential that was corrected to each member's first method, and were converged in every semilocal one, while any hybrid's values are single points. The steps lie only four to six rows apart, and wider terraces weren't tried. That, the slab's thinness and its k-mesh can each move a small value by a large part of itself. An Ehrlich–Schwoebel barrier is the descent's saddle less that of the terrace's hop. Against 5 measured barriers along steps, r²SCAN+rVV10's median error is 35% (0.27 eV), and against 10 measured Ehrlich–Schwoebel barriers it is 0.15 eV (120% of their mean size), with 0.68 eV the worst. PBEsol's are 39% and 136%, and RPBE's 30% and 98%. Always guessing the median measured value would err by 18% and 0.05 eV (44%), so both miss our marks. It was noticed afterwards that one measured descent probably counts from a trap at the step's brink. Counted so, r²SCAN+rVV10's median error falls to 0.10 eV (85%), which still misses. Real steps have kinks, at which descent can be easier."], "members": [{"member": "Al", "RPBE": 0.797}, {"member": "Ti", "r²SCAN+rVV10": 1.19, "PBEsol": 1.116, "RPBE": 1.064}, {"member": "Cr", "note": "Its own record lists a doubt.", "PBEsol": 0.699}, {"member": "Fe", "note": "Its own record lists a doubt.", "r²SCAN+rVV10": 0.833, "PBEsol": 0.682, "RPBE": 0.757}, {"member": "Ni", "r²SCAN+rVV10": 0.615, "PBEsol": 0.695, "RPBE": 0.698}, {"member": "Zr", "PBEsol": 1.174, "RPBE": 1.104}, {"member": "Nb", "r²SCAN+rVV10": 0.832, "PBEsol": 0.81, "RPBE": 0.792}, {"member": "Mo", "r²SCAN+rVV10": 0.647, "PBEsol": 0.603, "RPBE": 0.618}, {"member": "Ru", "r²SCAN+rVV10": 0.284, "PBEsol": 0.275}, {"member": "Rh", "r²SCAN+rVV10": 0.286}, {"member": "Hf", "PBEsol": 1.076, "RPBE": 1.008}, {"member": "Ta", "r²SCAN+rVV10": 0.699, "PBEsol": 0.706, "RPBE": 0.68}, {"member": "W", "r²SCAN+rVV10": 0.512, "PBEsol": 0.489, "RPBE": 0.498}, {"member": "Re", "r²SCAN+rVV10": 0.318, "PBEsol": 0.286, "RPBE": 0.302}, {"member": "Ir", "r²SCAN+rVV10": -0.007, "PBEsol": 0.044, "RPBE": 0.076}]}]}